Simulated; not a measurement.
{"formula": "V2CoRh", "space_group": "P4/mmm", "property": "plasma frequency and Fermi velocity", "method": {"name": "r²SCAN", "program": "The DFT code and BoltzTraP2 26.3.1", "known_error": "In our tests on 28 metals, its plasma frequencies missed the measured ones by 13% in the median and were mostly too high, most of all in the magnets Fe and FeSn, at 1.7 and 2.6 times the measured."}, "notes": ["BoltzTraP2 interpolated the bands from 1183 irreducible k-points. The sums over the Fermi surface are at 300 K, without spin–orbit coupling. The plasma frequency is Drude's, unscreened. All electrons are taken to have one mean free path λ, which isn't calculated. Correlations that make electrons heavier are left out.", "These are the figures of the magnetic order that is given, and can change much with that order.", "The remaining notes are on the crystal's structure and ground state.", "r²SCAN puts the magnetic metals Cr, Fe and Co too low in energy beside many of their compounds, so one that has been made can seem unstable, most of all where that element is among its competing phases.", "r²SCAN can give a metal moments that are too large, or that the real one lacks, and can choose the wrong order."], "structure": {"cell": {"a": 3.774, "c": 3.535}, "sites": [["V", "2e", 0, 0.5, 0.5], ["Co", "1a", 0, 0, 0], ["Rh", "1c", 0.5, 0.5, 0]], "relaxed_in": "r²SCAN", "starting_structure": "a calculated one from the Alexandria database"}, "values": {"plasma_frequency_eV": 5.31, "rms_fermi_velocity_1e5_m_per_s": 3.66, "resistivity_times_mean_free_path_1e-16_ohm_m2": 7.0, "lowest_plasma_frequency_eV": 4.39, "highest_plasma_frequency_eV": 5.71, "resistivity_times_mean_free_path_along_best_axis_1e-16_ohm_m2": 5.77, "resistivity_times_mean_free_path_along_worst_axis_1e-16_ohm_m2": 12.3}, "ground_state": {"method": "r²SCAN", "program": "dft", "energy_above_hull_meV_per_atom": 87, "magnetic_order": "antiferromagnetic"}, "notes_on_the_results": {"notes": ["The plasma frequency is 5.71 eV in the ab plane and 4.39 along c, with a root mean square of 5.31. On their own k-mesh, these sums have 1.01 states per eV and atom at the Fermi level.", "The resistivity times λ is 5.77 × 10⁻¹⁶ Ω m² in the ab plane and 12.3 along c, with a harmonic mean of 7.00."]}, "run_times": {"this_property": ["r²SCAN single point with band energies, 8 runs (8 atoms, 810 k-points, spin-polarised): from 8 s (bands at 84 k-points) to 23 s (bands at 320 k-points) on 16 vCPUs (AMD EPYC), summing to 2.4 min.", "BoltzTraP2, band interpolation and Boltzmann transport, 4 runs (8 atoms, 20 bands): from 9 s (84 irreducible k-points) to 21 s (1,183 irreducible k-points) on 4 vCPUs (AMD EPYC), summing to 54 s.", "Together these used 43 vCPU-minutes."]}}